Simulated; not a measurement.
{"formula": "BaBiAuSe3", "space_group": "P2_1/m", "property": "refractive index and optical absorption", "method": {"name": "r²SCAN+rVV10 by independent particles, moved to HSE06's gap, without excitons, local fields, phonons or spin–orbit coupling", "program": "dft", "known_error": "In our test on PbTe, whose gap spin–orbit coupling nearly closes, this method falsely made it a solar cell of 28% efficiency."}, "notes": ["If p, d or f levels of Bi and Au form a band edge, spin–orbit coupling mixes them, which can brighten a weak or forbidden transition, though not one that parity forbids, and can shrink the spread between polarisations.", "The onsets share the error of HSE06's gap. In our tests on 56 compounds of Tl, Pb or Bi, HSE06 without spin–orbit coupling missed the measured gap by 0.5 eV on average, and was usually too wide.", "The remaining notes are on the crystal's structure and ground state.", "The ground state's two gaps alone don't show whether spin–orbit coupling has inverted the bands.", "Without spin–orbit coupling, the gap in r²SCAN+rVV10 of a compound of Pb, Bi or Po can be far wider than the real one, as it is in PbTe and Bi₂Te₃.", "With spin–orbit coupling a gap in r²SCAN+rVV10 is usually too narrow, unless the bands are inverted, so it needn't be nearer the real one than the gap without."], "caution": "Some of these results are doubtful; see the notes after them.", "values": {"refractive_index_at_long_wavelengths": 3.05, "electronic_permittivity": 9.31, "refractive_index_at_589_nm": 3.53, "refractive_index_at_589_nm_by_polarisation": {"along b": 3.45, "nearly perpendicular to the ab plane": 3.51, "at 8° from a": 3.61}, "birefringence_at_long_wavelengths": 0.134, "birefringence_at_589_nm": 0.164, "abbe_number": null, "onset_of_direct_absorption_at_1_per_μm_eV": 1.38, "onset_above_band_gap_eV": 0.15, "onset_of_direct_absorption_at_10_per_μm_eV": 2.75, "direct_absorption_at_589_nm_per_μm": 4.6, "efficiency_of_an_ideal_solar_cell_0.5_μm_thick_by_direct_absorption_percent": 24.9}, "structure": {"cell": {"a": 8.677, "b": 4.278, "c": 9.463, "beta": 104.02}, "sites": [["Ba", "2e", 0.191, 0.25, 0.2516], ["Bi", "2e", 0.6733, 0.25, 0.154], ["Au", "2e", 0.0869, 0.25, 0.5813], ["Se", "2e", 0.1016, 0.25, 0.8752], ["Se", "2e", 0.5596, 0.25, 0.8402], ["Se", "2e", 0.745, 0.25, 0.4759]], "relaxed_in": "r²SCAN+rVV10", "starting_structure": "a calculated one from the Alexandria database"}, "ground_state": {"method": "r²SCAN+rVV10", "program": "dft", "energy_above_hull_meV_per_atom": 78, "magnetic_order": "none"}, "notes_on_the_results": {"notes": ["Spin–orbit coupling takes much of HSE06's gap, so this spectrum, which lacks it, may be far from the real one.", "Every transition is moved up by 0.57 eV, which makes the least direct gap 1.30 eV, as in HSE06. The band gap in HSE06 is 1.23 eV, and without phonons nothing is absorbed between the two.", "The transition across r²SCAN+rVV10's least direct gap, at Γ, is weak: its Kane energy 2|p|²/m is 0.46 eV, as a mean over polarisations. The first transition at that point whose mean Kane energy is 1 eV or more lies 0.69 eV higher.", "Some polarisation reaches 1 per μm at 1.30 eV, and at 2.07 eV all of them do, a spread of 0.77 eV. The first polarisation lies along b and the last along c, 90° apart.", "Up to 8 eV, the mean ε₂, smoothed by 0.1 eV, has a peak of 17 at 4.2 eV.", "Light of 589 nm lies above the direct gap, so the index there is the real part of a complex one, which we haven't tested and which can change fast with the wavelength. The mean index rises by 0.2746 from 656 to 486 nm, for an Abbe number of 9.2, which doesn't count, since the crystal absorbs at or near those wavelengths.", "Sunlight (AM1.5G) offers 38.7 mA/cm² above the band gap of 1.23 eV, of which a film 500 nm thick on a mirror, with no reflection at its front, absorbs 29.2 by direct transitions. With only the radiative loss of a perfect absorber with that gap, a film's efficiency would be 24.9%.", "Spin–orbit coupling, which is left out, narrows the least direct gap by 0.64 eV, and may move the onsets by as much. The absorption at 589 nm could then be much stronger. A solar cell's efficiency could be far from this one.", "Spin–orbit coupling may invert these bands, which would make this spectrum's edge false.", "The remaining notes are on the crystal's structure and ground state.", "Started from a learned potential's guess instead, DFT relaxes the crystal into another form, with space group P2_1/m and 27.75 Å³ per atom, which is 11 meV per atom lower, and which the energy above the hull doesn't count."]}, "run_times": {"this_property": ["HSE06 single point with band energies (12 atoms, 48 k-points, bands at 4 k-points): 36 s on 16 vCPUs (AMD EPYC).", "r²SCAN+rVV10 single point with independent-particle optics (12 atoms, 100 k-points, 50-point k-mesh for the optics, 163 bands, k·p interpolation between the k-points): 29 s on 16 vCPUs (AMD EPYC).", "r²SCAN+rVV10 single point with independent-particle optics (12 atoms, 100 k-points, 1 k-point for the optics, 30 empty bands): 23 s on 16 vCPUs (AMD EPYC).", "Together these used 23 vCPU-minutes."]}}